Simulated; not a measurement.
{"compound": "Dy(bipy)(hfac)3", "formula": "C25H11DyF18N2O6", "g_per_mol": 939.8, "ligands_with_charges_guessed_from_their_bond_lengths": {"bipy": "c1ccnc(c1)-c1ccccn1, bound by 2 N", "hfac": "FC(F)(F)C(=O)C=C([O-])C(F)(F)F, bound by 2 O"}, "crystal": "The start is a measured structure (at 113 K, Ya-Li Wang et al., 2013, doi:10.1021/ic400006n; COD 4335317). Some of its sites were disordered, and only one of each was kept. As it's used here, it's in P2_1/c and is made of molecules, with 8 C25H11DyF18N2O6 in a primitive cell.", "method": "Plane-wave PAW DFT in VASP 6.6.1, at 520 eV, without spin–orbit coupling. rev-vdW-DF2 relaxed the crystal, with its cell and in its starting symmetry unless a mode at Γ proved clearly unstable, and the free molecule. r²SCAN-D4, r²SCAN+rVV10 and, in all but the dearest crystals, PBE0-D4 are single points on those structures. The compound is taken to stay this crystal and to evaporate whole: melting, other crystal forms, the loss of a ligand and decomposition weren't calculated, so a value doesn't show that it can be sublimed. Each molecule is in a cube that keeps it over 9 Å from its images, with a dipole correction. The crystal's k-mesh is 1×1×1 for its energies, in a primitive cell of 15.6×18.7×21.6 Å, and repeats over at least 10.5 Å for its relaxation. This crystal has no PBE0-D4, as it would probably have taken over 10 hours on the one machine of 32 CPUs that a run has. No larger or smaller molecule was tried in the vapour. Its vibrations weren't calculated, so it has no vapour pressure, and the crystal's stability is untested.", "known_errors": ["In a check against measurements, rev-vdW-DF2 met our marks for enthalpies and temperatures, but missed our mark for changes between like compounds. They're mostly halides, carbonyls, cyclopentadienyls and β-diketonates, with no amide or alkoxide. Some vibrations, single points and gases' shapes were redone after its first scores.", "On 69 measured crystals the enthalpy's mean error was 13% in rev-vdW-DF2, 13% in r²SCAN-D4, 19% in r²SCAN+rVV10 and 11% in PBE0-D4, with biases of +8%, +3%, +17% and +3%. Part of that is the measurements', as two of one compound differ by 13% on average, in the 39 that have several. In rev-vdW-DF2 the change between 92 like pairs was off by 14 kJ/mol (81% of its mean size), with the right sign in 40 of the 53 changes of 10 kJ/mol or more.", "On 29, the kelvins at which a measured pressure is reached were off by 8%, 12%, 8% and 12%, in that order of methods, and the pressures by a mean 1.0, 1.6, 1.0 and 1.7 powers of ten. For the 16 metal-organics, hypothetical packings included, log10 of the calculated pressure over the measured one averaged +1.2, +1.9, +0.1 and +2.4, and 9 M(acac)3's entropies of sublimation were 12 to 20% too high, which r²SCAN+rVV10's high enthalpies offset.", "Hypothetical packings were off by 24% in 25 enthalpies and 15% in 6 temperatures, in rev-vdW-DF2. The worst temperature, ZrBr4's, was off by -44%.", "A second DFT program, our DFT code, repeated 44 early crystals' static energies on the same structures. It differed by a mean 1.5% in r²SCAN+rVV10, but was always lower in rev-vdW-DF2: by 4 to 7% for compounds with carbon, and by up to 18% for halides.", "In small crystals, 680 eV (six tested) or finer grids (five) moved the static energies by 0.6% at most. Another 3 Å on the least vacuum and the mesh's least repeat (eleven) moved them by up to 0.3%, or 2% in SbI3. A larger cell for the vibrations moved six crystals' entropies by up to 1.6%, and their lowest optical modes by up to 7%, but in 39 whose first cell had forces of over 0.04 eV/Å it moved the entropy by up to 6%, and in 17 of those a low mode by 10 to 58%. ", "For a random 30 early molecules of over 35 atoms, a longer search of the gas's shapes, from another seed, gained at most 0.6 kJ/mol (0.3% of the static energy). "], "spin": {"net_unpaired_electrons": "0", "about": "No other spin of the crystal's own molecule was calculated. The 4f shell of Dy is held in the core, and isn't counted."}, "sublimation": [{"change": "Dy(bipy)(hfac)3, crystal → Dy(bipy)(hfac)3, gas", "static_energy_kJ_per_mol": {"rev-vdW-DF2": 165.6, "r²SCAN-D4": 161.3, "r²SCAN+rVV10": 196.7, "range": "35.4 kJ/mol, 20% of their mean size"}, "enthalpy_at_298_K_kJ_per_mol_guessed_as_2RT_less": {"rev-vdW-DF2": 160.7, "r²SCAN-D4": 156.3, "r²SCAN+rVV10": 191.7, "range": "35.4 kJ/mol, 21% of their mean size"}}], "parts_of_the_first_static_energy_kJ_per_mol": {"parting_the_rigid_molecules_in_rev-vdW-DF2": 180.7, "their_relaxing_in_the_gas_in_rev-vdW-DF2": -15.1, "the_D4_term_of_r²SCAN-D4": 104.5}, "in_rev-vdW-DF2": {"mean_bonds_Å": {"measured": {"Dy–O": 2.34, "Dy–N": 2.51}, "relaxed_crystal": {"Dy–O": 2.339, "Dy–N": 2.502}, "gas": {"Dy–O": 2.323, "Dy–N": 2.519}}, "crystal": {"density_g_per_cm3": 2.088, "short_contacts_between_molecules_Å": {"F···H": 2.26, "F···F": 2.68, "F···C": 2.99, "Dy···C": 4.37}, "space_group": "P2_1/c", "hall_symbol": "-P 2ybc", "cell_Å_and_degrees": [21.613, 18.721, 15.616, 90.0, 108.889, 90.0], "fractional_sites": "Dy 0.4942 0.2225 0.7269; Dy 0.0009 0.5246 0.7444; F 0.3734 0.9948 0.6838; F 0.3497 0.0209 0.5395; F 0.2745 0.0304 0.6057; F 0.3046 0.3502 0.7154; F 0.2508 0.3240 0.5737; F 0.2309 0.2648 0.6841; F 0.5916 0.9951 0.8588; F 0.6862 0.0352 0.9468; F 0.6715 0.0135 0.8031; F 0.7715 0.2654 0.8838; F 0.7030 0.3556 0.8490; F 0.7206 0.2917 0.7410; F 0.6487 0.1834 0.4950; F 0.6684 0.1303 0.6271; F 0.5862 0.0954 0.5100; F 0.5730 0.4206 0.5050; F 0.6095 0.4277 0.6536; F 0.5067 0.4511 0.5798; F 0.2173 0.7075 0.9234; F 0.1180 0.7339 0.9224; F 0.1427 0.7397 0.7966; F 0.2274 0.4018 0.9090; F 0.1980 0.4058 0.7607; F 0.2740 0.4785 0.8425; F 0.1056 0.6396 0.5204; F 0.1778 0.6207 0.6544; F 0.1761 0.5518 0.5398; F 0.0284 0.3338 0.4828; F 0.0099 0.2971 0.6061; F 0.1103 0.3172 0.6078; F 0.7873 0.7247 0.6282; F 0.8675 0.7398 0.5724; F 0.8851 0.7542 0.7180; F 0.7833 0.3998 0.6211; F 0.7233 0.4895 0.6399; F 0.7935 0.4380 0.7582; O 0.4232 0.1272 0.6592; O 0.3881 0.2687 0.6675; O 0.5578 0.1274 0.8040; O 0.5997 0.2665 0.7857; O 0.5407 0.1760 0.6229; O 0.5017 0.3169 0.6337; O 0.0689 0.6147 0.8279; O 0.1046 0.4738 0.8088; O 0.0575 0.5693 0.6506; O 0.0050 0.4328 0.6464; O 0.9339 0.6235 0.6817; O 0.8938 0.4824 0.6840; N 0.4451 0.1929 0.8476; N 0.4840 0.3255 0.8238; N 0.9542 0.5548 0.8665; N 0.9849 0.4209 0.8359; C 0.3702 0.1614 0.9583; C 0.4405 0.4477 0.8890; C 0.3940 0.1067 0.9173; C 0.4839 0.4533 0.8401; C 0.3849 0.2319 0.9441; C 0.4204 0.3803 0.9067; C 0.3155 0.1691 0.6447; C 0.6691 0.1674 0.8481; C 0.5787 0.2783 0.5625; C 0.4313 0.1249 0.8625; C 0.5044 0.3907 0.8092; C 0.4231 0.2465 0.8888; C 0.4427 0.3198 0.8731; C 0.3623 0.1179 0.6426; C 0.3328 0.2415 0.6579; C 0.6189 0.1171 0.8361; C 0.6556 0.2383 0.8202; C 0.5750 0.2056 0.5809; C 0.5423 0.3285 0.5926; C 0.3392 0.0404 0.6178; C 0.2791 0.2956 0.6584; C 0.6416 0.0393 0.8618; C 0.7135 0.2883 0.8249; C 0.6198 0.1539 0.5518; C 0.5571 0.4077 0.5813; C 0.8819 0.5895 0.9793; C 0.9363 0.3003 0.8973; C 0.9076 0.6431 0.9390; C 0.9787 0.2931 0.8470; C 0.8933 0.5184 0.9632; C 0.9197 0.3684 0.9180; C 0.1783 0.5723 0.8555; C 0.0850 0.4672 0.5782; C 0.8239 0.5844 0.6573; C 0.9438 0.6233 0.8835; C 0.0016 0.3549 0.8176; C 0.9298 0.5022 0.9062; C 0.9450 0.4281 0.8867; C 0.1302 0.6239 0.8514; C 0.1614 0.5010 0.8329; C 0.0889 0.5388 0.6050; C 0.0435 0.4195 0.6026; C 0.8730 0.6345 0.6623; C 0.8387 0.5113 0.6697; C 0.1528 0.7019 0.8745; C 0.2162 0.4470 0.8361; C 0.1375 0.5876 0.5790; C 0.0472 0.3411 0.5745; C 0.8524 0.7137 0.6447; C 0.7837 0.4590 0.6708; H 0.3414 0.1493 0.0025; H 0.4226 0.4953 0.9136; H 0.3845 0.0508 0.9279; H 0.5016 0.5051 0.8259; H 0.3674 0.2752 0.9769; H 0.3868 0.3755 0.9455; H 0.2652 0.1529 0.6337; H 0.7197 0.1501 0.8769; H 0.6117 0.2963 0.5269; H 0.4516 0.0838 0.8296; H 0.5387 0.3923 0.7710; H 0.8538 0.6030 0.0238; H 0.9162 0.2534 0.9204; H 0.9000 0.6993 0.9503; H 0.9934 0.2407 0.8297; H 0.8740 0.4759 0.9951; H 0.8865 0.3747 0.9571; H 0.2293 0.5884 0.8754; H 0.1159 0.4476 0.5405; H 0.7736 0.6022 0.6426; H 0.9656 0.6634 0.8513; H 0.0342 0.3519 0.7772"}, "gas": {"Dy(bipy)(hfac)3": {"search": "The learned potential OrbMol-v2 relaxed 16 shaken starts, with any groups turned, and no other isomer tried. DFT relaxed the shape that it has in the crystal's start, and the potential's lowest. They ended within 0.3 kJ/mol.", "ligand_atoms_at_bonding_distance": "Dy has 2 N and 6 O", "dipole_D": 10.58, "structure_Å": "Dy 0.019 -0.013 0.166; F -3.821 -2.935 1.089; F -4.902 -1.232 0.212; F -5.039 -1.630 2.368; F -0.378 0.858 4.967; F -1.342 2.700 4.248; F -2.549 1.128 5.191; F 0.230 -4.720 -1.488; F 0.832 -4.295 -3.559; F -1.168 -3.720 -2.859; F 3.699 -0.638 -4.199; F 4.393 0.333 -2.354; F 2.875 1.311 -3.606; F -1.252 2.240 -4.936; F -0.933 0.092 -4.606; F -2.805 1.041 -3.949; F 1.010 5.159 -2.045; F 2.390 4.123 -0.683; F 0.530 5.003 0.093; O -2.162 -0.735 0.510; O -0.717 0.957 2.171; O 0.098 -2.035 -0.945; O 1.853 0.090 -1.272; O -0.984 0.519 -1.858; O 0.363 2.246 -0.146; N 0.356 -1.793 1.925; N 2.015 0.287 1.660; C 0.336 -3.491 4.129; C 3.800 1.105 3.632; C -0.478 -3.756 3.030; C 3.759 1.760 2.405; C 1.174 -2.381 4.100; C 2.953 0.023 3.851; C -2.773 -0.122 2.740; C 1.637 -1.773 -2.755; C -0.183 2.696 -2.433; C -0.436 -2.877 1.950; C 2.846 1.318 1.449; C 1.172 -1.546 2.976; C 2.072 -0.375 2.840; C -2.944 -0.760 1.504; C -1.659 0.698 2.972; C 0.648 -2.432 -2.012; C 2.178 -0.561 -2.308; C -0.836 1.477 -2.669; C 0.360 2.984 -1.176; C -4.197 -1.637 1.296; C -1.499 1.358 4.357; C 0.139 -3.805 -2.495; C 3.299 0.105 -3.131; C -1.462 1.221 -4.056; C 1.067 4.337 -0.963; H 0.326 -4.147 5.001; H 4.486 1.430 4.416; H -1.140 -4.621 3.001; H 4.409 2.606 2.183; H 1.826 -2.173 4.947; H 2.978 -0.500 4.806; H -3.524 -0.243 3.516; H 2.019 -2.230 -3.663; H -0.116 3.433 -3.228; H -1.052 -3.038 1.063; H 2.765 1.808 0.478"}}}, "run_times": ["r²SCAN single point on a molecule, to choose its spin, in VASP (63 atoms): 212 s on 16 vCPUs (AMD EPYC).", "rev-vdW-DF2 relaxation of a crystal and its cell in VASP, 6 runs (504 atoms): 11,041 to 19,603 s each on 32 vCPUs (AMD EPYC, Intel Xeon).", "single points on a crystal, up to r²SCAN+rVV10, in VASP (504 atoms): 6,247 s on 32 vCPUs (AMD EPYC).", "rev-vdW-DF2 single point on a molecule in its crystal's shape, in VASP, 2 runs (63 atoms): 428 to 542 s each on 16 vCPUs (AMD EPYC).", "a search of a molecule's shapes, with the learned potential OrbMol-v2 (63 atoms): 144 s on 8 vCPUs (AMD EPYC).", "rev-vdW-DF2 relaxation of a molecule in VASP, 2 runs (63 atoms): 6,962 to 7,210 s each on 16 vCPUs (AMD EPYC).", "single points on a molecule, up to r²SCAN+rVV10, in VASP (63 atoms): 1,158 s on 16 vCPUs (AMD EPYC).", "single points on a molecule, up to PBE0, in VASP (63 atoms): 2,906 s on 16 vCPUs (AMD EPYC)."]}